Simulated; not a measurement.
{"material": "amorphous Hf₇₉Ta₂₁ oxide", "nominal_atomic_percent": {"Hf": 25.44, "O": 67.79, "Ta": 6.76}, "how_its_cells_were_made": "The learned potential PET-MAD-S 1.6 cooled 6 melts of about 99 atoms (starting temperature 4300 to 4500 K) at 94 to 290 K/ps, with its pressure corrected to DFT's, to 45% of their starting temperature, and then to 300 K in a few ps. VASP, in r²SCAN+rVV10 without spin, then relaxed each glass's atoms and volume at 0 K. Springs kept the hot anions from pairing. So fast a quench leaves more disorder than a real glass has, and the composition may really crystallise or unmix.", "cell": "Number 3 of 6. One cell's values scatter about the glass's.", "atoms_in_the_cell": {"Hf": 26, "O": 67, "Ta": 6}, "structure": {"method": "A learned potential's quench, last relaxed in r²SCAN+rVV10 by our DFT code.", "cubic_cell_side_angstrom": 10.758, "positions_angstrom": {"Hf": [[2.92, 1.85, 7.52], [0.98, 6.96, 9.84], [9.88, 0.76, 4.52], [6.53, 8.3, 7.94], [8.0, 3.4, 7.18], [4.34, 2.82, 2.2], [3.96, 6.32, 7.75], [10.57, 1.87, 8.42], [5.56, 10.58, 2.52], [10.43, 4.23, 4.23], [2.12, 10.49, 2.99], [7.74, 10.73, 9.95], [2.27, 1.13, 10.71], [4.13, 9.29, 5.88], [6.29, 6.25, 5.32], [1.02, 7.16, 4.7], [7.43, 0.43, 6.75], [0.39, 4.9, 7.3], [1.08, 9.97, 6.69], [8.59, 5.5, 9.68], [6.97, 3.05, 4.01], [5.6, 3.07, 9.29], [8.41, 8.65, 4.08], [3.79, 7.68, 3.05], [9.54, 7.85, 7.3], [8.69, 6.05, 2.25]], "O": [[6.2, 2.1, 7.58], [8.14, 9.68, 7.98], [3.81, 1.96, 9.28], [4.81, 3.89, 0.42], [4.32, 8.36, 7.85], [7.77, 7.74, 5.99], [1.16, 0.07, 4.61], [10.25, 6.31, 8.58], [7.13, 4.38, 8.75], [6.8, 0.24, 1.06], [3.04, 0.09, 6.56], [0.0, 2.38, 3.96], [1.07, 0.03, 1.27], [9.69, 3.84, 8.58], [1.45, 0.62, 8.55], [9.28, 0.66, 0.46], [7.69, 5.78, 0.61], [4.3, 4.7, 8.87], [6.61, 3.13, 1.95], [6.72, 9.37, 3.45], [10.46, 0.74, 6.6], [4.23, 5.57, 5.96], [3.68, 0.84, 1.73], [5.26, 6.89, 9.9], [10.42, 5.65, 0.19], [8.05, 7.18, 8.69], [6.03, 9.54, 9.58], [2.73, 6.2, 3.89], [5.5, 1.57, 3.55], [4.92, 7.69, 4.71], [9.45, 3.4, 0.88], [8.55, 4.32, 3.42], [7.44, 6.74, 3.66], [3.55, 3.07, 6.12], [1.28, 3.04, 7.58], [0.74, 4.33, 2.43], [5.9, 9.91, 6.6], [0.49, 8.38, 0.36], [3.23, 10.17, 10.09], [8.32, 10.33, 5.23], [9.06, 8.06, 2.1], [2.97, 7.42, 10.08], [2.86, 3.02, 3.5], [10.49, 6.47, 6.16], [1.88, 8.48, 3.05], [10.39, 6.32, 3.52], [10.42, 8.81, 5.5], [9.67, 3.96, 6.12], [6.0, 6.51, 7.27], [1.95, 6.04, 8.01], [7.05, 2.08, 10.29], [1.38, 4.82, 5.37], [7.98, 2.03, 5.57], [2.45, 2.91, 0.95], [2.07, 5.26, 10.68], [8.73, 9.14, 10.55], [0.59, 2.3, 10.26], [4.59, 8.9, 1.4], [6.96, 4.38, 5.7], [5.08, 4.26, 3.78], [8.34, 1.6, 3.08], [3.92, 9.86, 3.84], [0.4, 8.72, 8.15], [4.24, 6.25, 1.71], [2.3, 8.36, 5.91], [9.83, 10.11, 3.04], [8.56, 1.41, 8.29]], "Ta": [[3.28, 4.35, 4.75], [8.11, 2.15, 1.27], [0.71, 3.94, 0.7], [4.05, 5.6, 10.74], [9.98, 9.54, 1.13], [4.36, 8.78, 10.27]]}}, "density": {"method": "The volume that VASP's r²SCAN+rVV10 gave after the learned potential's quench.", "known_error": "It was 4% from the measured density (root mean square) in 45 oxide glasses and dense films.", "g_per_cm3": 9.07}, "thermal_conductivity": {"method": "Calculated by the harmonic theory of Allen and Feldman, in r²SCAN+rVV10 without spin, by our plane-wave PAW DFT code. That relaxed the cell's atoms again at its volume, to 0.003 eV/Å, and found its force constants by perturbation theory, at 500 eV and Γ. They were interpolated to 4×4×4 wavevectors, with the long-ranged forces of the Born charges. A mode's diffusivity sums its couplings to the others by the heat flux, and we gave that sum's delta function a Gaussian's standard deviation of 1.1 meV, which is four spacings of the lower half of the modes. The modes have Bose–Einstein statistics, and the structure is frozen at every temperature. Anharmonicity, the long free paths of sound waves, any electrons' heat and a film's interfaces are left out.", "known_error": "It usually reads low, and it failed its check on films. For about 55 bulk oxide glasses at room temperature, it gave a median 0.8 of the measured value, and 0.65 to 1.1 for eight in ten. About a quarter of those were measured as diffusivities, which we multiplied by our own heat capacities. For 19 oxide and nitride films the median was 0.8 too, but that range was 0.5 to 1.6, and it predicted the changes between one laboratory's films no better than assuming none. In–Zn and In–Ga–Zn oxides read 0.45 to 0.75, and no oxide of Hf or Zr could be checked. Other temperatures are nearly unchecked, and the cold values can be much lower still, as Si₃N₄'s was at 100 K.", "at_300_k_w_per_m_k": 0.826, "along_x_y_and_z_at_300_k_w_per_m_k": [0.831, 0.851, 0.795], "by_temperature_w_per_m_k": {"100 K": 0.406, "150 K": 0.56, "200 K": 0.677, "250 K": 0.763, "300 K": 0.826, "400 K": 0.905, "500 K": 0.951, "600 K": 0.978}}, "dielectric_response": {"method": "Perturbation theory in r²SCAN+rVV10 by our DFT code, on a shifted 2×2×2 mesh, with the ions' part from the harmonic modes at Γ. One soft mode can dominate that part in a cell.", "known_error": "These weren't themselves checked against measurements. In 356 oxide cells both constants were a median 2% above those of a method in VASP, whose static constant erred by about 25% against measured oxides. That one was 1.6 to 1.8 times too high for five of nine films with much La or Zr, and only 0.4 to 0.6 of the four highest measured constants, those of Nb₂O₅, SrTa₂O₆, LaLuO₃ and a bismuth borate.", "electronic_dielectric_constant": 4.41, "static_dielectric_constant": 18.9, "mean_born_charges_e": {"Hf": 5.07, "O": -2.5, "Ta": 5.95}}, "notes_on_the_results": {"remarks": ["1 of the 6 melts showed Bragg peaks at first, and ended amorphous only when cooled again, faster."]}, "run_times": ["r²SCAN+rVV10 relaxation, perturbation theory with a field and Allen–Feldman sums in our DFT code (99 atoms): 864 s on 16 vCPUs (AMD EPYC)."]}